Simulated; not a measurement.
{"material": "amorphous Zn₅₆Ga₂₉Zr₁₅ oxide", "family": "amorphous oxide semiconductors", "design": {"base": "Zn", "second": "Zr", "second_percent": 15, "third": "Ga", "third_percent": 29, "fourth": null, "fourth_percent": 0}, "nominal_atomic_percent": {"Ga": 12.64, "O": 56.43, "Zn": 24.4, "Zr": 6.54}, "method": "One cell of this glass, which learned potentials quenched from the melt and DFT then relaxed. One cell's values scatter about the glass's. Springs kept the hot anions from pairing. So fast a quench leaves more disorder than a real glass has, and the composition may really crystallise or unmix. VASP then calculated the cells in r²SCAN+rVV10 at one k-point, without spin. A cell counts as relaxed if no force is over 0.15 eV/Å. A learned potential proposes how the ions follow a strain or a field, and directions in which it slides are pinned. That can leave one cell's modulus a fifth too high. The moduli are Voigt's averages, an upper bound. Neighbours are counted within 1.32 times the cation's usual distance to its three nearest anions, and their means are over the cations. The mean bond length averages each kind of bond's median. The formation energy is from the elements' crystals and molecules, whose runs had their own cutoff and k-meshes, with no correction. The electrons' responses are plain r²SCAN's. ε∞ is from our DFT code, by perturbation theory on a 3×3×3 mesh, with the cells as VASP had relaxed them. The ions' part of κ is VASP's, with Born charges from a finite field at one k-point. The spectrum is VASP's, of independent electrons on a 3×3×3 mesh, with the empty bands raised by HSE06's shift. Tauc's line is fitted where α is 30,000 to 200,000 per cm, and no gap is given where it ends well below the cells' lowest transitions. The index is at 633 nm, from our DFT code's ε∞, with that spectrum's dispersion.", "check_against_measurements": {"summary": "Against measurements on dense films and bulk glasses of oxides and oxynitrides, this method's mean error, and its root-mean-square error in a change, were: density 1% low and 5% (45 cases); Young's modulus 18% low and 21% (29 cases); index 1% high and 3% (34 cases); dielectric constant κ 3% low and 37% (76 cases); Tauc gap 13% low and 23% (31 cases, and 1 with no value). Over amorphous materials of all sorts, they were 1% high and 2% for 50 bond lengths, and 1% high and 13% for 53 coordination numbers. No formation energy or thermal conductivity was compared. Those cases had ε∞ from VASP's finite field at one k-point, so the index and κ with our DFT code's ε∞ haven't been compared with measurements.", "properties": {"density": {"bar": "met", "least_change_taken_as_resolved": "12%"}, "Young's modulus": {"bar": "missed, with an error in a change of 21% (23% among films), against a bar of 11% and 64% for predicting no change", "least_change_taken_as_resolved": "26%"}, "refractive index": {"bar": "missed, with an error in a change of 4.1% among films, against a bar of 3.5% and 19% for predicting no change", "least_change_taken_as_resolved": "7%"}, "dielectric constant κ": {"bar": "missed, with an error in a change of 37% (45% among films), against a bar of 15% and 90% for predicting no change", "least_change_taken_as_resolved": "57%"}, "mean bond length": {"bar": "missed, with an error in a change of 2.7% among films, against a bar of 2% and 22% for predicting no change", "least_change_taken_as_resolved": "4%"}, "mean coordination number": {"bar": "missed, with an error in a change of 13% (15% among films), against a bar of 10% and 69% for predicting no change", "least_change_taken_as_resolved": "17%"}}}, "atoms_in_the_cell": {"Ga": 12, "O": 56, "Zn": 24, "Zr": 7}, "density_g_per_cm3": 5.43, "youngs_modulus_gpa": 109.968, "mean_coordination": 4.674, "mean_bond_length_angstrom": 1.987, "formation_energy_ev_per_atom": -2.117, "static_dielectric_constant": 13.615, "refractive_index": 2.031, "bulk_modulus_gpa": 116.015, "shear_modulus_gpa": 40.971, "electronic_dielectric_constant": 3.988, "hse06_gap_between_levels_at_gamma_ev": 3.476, "failures": [], "structure_from_the_learned_potential": {"cubic_cell_side_angstrom": 10.67, "positions_angstrom": {"Ga": [[8.516, 6.626, 8.409], [1.975, 2.845, 0.029], [9.001, 9.078, 10.16], [0.311, 5.493, 6.626], [5.993, 7.462, 7.008], [0.102, 8.71, 4.745], [3.849, 0.502, 0.588], [1.908, 5.584, 1.246], [4.834, 6.117, 0.028], [6.474, 9.854, 8.948], [1.444, 2.928, 7.66], [10.122, 5.647, 3.466]], "O": [[0.972, 2.174, 9.301], [10.395, 9.8, 8.922], [9.189, 3.318, 0.484], [2.925, 6.484, 4.091], [9.979, 10.135, 0.843], [1.08, 1.803, 1.302], [4.434, 6.529, 6.562], [1.34, 7.144, 0.459], [5.597, 1.094, 4.888], [0.721, 4.827, 2.402], [10.133, 4.824, 5.086], [2.187, 8.93, 2.331], [7.957, 8.337, 8.776], [8.531, 5.142, 2.568], [10.6, 10.052, 3.355], [1.764, 9.363, 5.28], [8.878, 1.669, 8.97], [4.539, 10.485, 2.134], [10.248, 2.282, 3.655], [2.674, 1.187, 4.248], [7.479, 9.719, 3.56], [10.295, 3.791, 7.362], [4.235, 8.933, 4.838], [6.297, 5.901, 4.345], [8.633, 1.051, 6.093], [4.862, 10.644, 9.796], [6.586, 8.796, 5.915], [6.044, 3.62, 7.153], [0.822, 7.1, 5.811], [9.282, 7.524, 0.556], [4.766, 5.173, 9.106], [5.317, 8.502, 8.361], [3.687, 2.326, 0.393], [3.733, 5.313, 1.485], [2.166, 7.804, 8.091], [2.41, 10.253, 10.434], [1.981, 4.813, 7.291], [3.34, 2.646, 7.727], [10.352, 6.54, 8.147], [0.693, 1.603, 6.524], [9.734, 9.167, 6.18], [10.314, 7.473, 3.341], [6.208, 0.498, 7.611], [1.664, 4.621, 10.336], [8.306, 5.052, 9.346], [5.404, 3.467, 2.883], [7.546, 10.313, 10.391], [5.306, 7.369, 2.591], [7.807, 3.288, 4.988], [4.066, 4.111, 5.15], [4.081, 7.765, 10.587], [7.649, 1.527, 2.172], [3.422, 10.371, 7.375], [6.33, 2.742, 10.252], [7.339, 6.227, 7.058], [6.392, 5.456, 0.764]], "Zn": [[4.247, 2.361, 4.314], [5.183, 3.479, 0.976], [8.117, 9.898, 5.451], [8.547, 5.524, 0.558], [6.16, 0.454, 3.088], [7.025, 4.839, 5.775], [1.389, 6.318, 9.258], [0.621, 0.41, 10.273], [4.487, 1.253, 8.305], [9.711, 0.47, 7.644], [6.797, 1.917, 6.293], [2.146, 0.431, 6.081], [5.099, 10.232, 6.114], [1.055, 1.044, 3.16], [3.117, 10.026, 3.661], [6.967, 6.322, 2.478], [3.923, 8.397, 1.738], [0.233, 8.416, 7.583], [6.556, 4.232, 8.991], [10.424, 3.162, 1.912], [6.03, 8.367, 4.074], [9.681, 3.462, 9.192], [8.918, 0.014, 2.626], [7.407, 3.323, 3.084]], "Zr": [[4.123, 4.497, 7.187], [4.494, 5.403, 3.568], [9.736, 2.711, 5.495], [0.325, 8.49, 1.668], [2.839, 7.604, 5.703], [7.905, 1.697, 0.032], [3.413, 9.062, 9.069]]}}, "structure_relaxed_by_dft": {"cubic_cell_side_angstrom": 10.641, "positions_angstrom": {"Ga": [[8.497, 6.614, 8.389], [1.979, 2.854, 0.031], [8.971, 9.057, 10.155], [0.297, 5.479, 6.609], [5.966, 7.429, 6.98], [0.095, 8.7, 4.745], [3.828, 0.502, 0.602], [1.909, 5.604, 1.253], [4.826, 6.105, 0.027], [6.455, 9.803, 8.931], [1.436, 2.918, 7.634], [10.096, 5.64, 3.459]], "O": [[0.955, 2.184, 9.282], [10.372, 9.757, 8.923], [9.155, 3.299, 0.48], [2.903, 6.455, 4.047], [9.945, 10.131, 0.861], [1.086, 1.803, 1.302], [4.415, 6.495, 6.517], [1.324, 7.151, 0.444], [5.568, 1.075, 4.879], [0.737, 4.817, 2.409], [10.079, 4.808, 5.074], [2.181, 8.895, 2.344], [7.92, 8.323, 8.761], [8.515, 5.113, 2.554], [10.572, 10.037, 3.358], [1.766, 9.339, 5.279], [8.86, 1.632, 8.941], [4.53, 10.445, 2.145], [10.204, 2.272, 3.631], [2.667, 1.193, 4.23], [7.468, 9.686, 3.542], [10.256, 3.78, 7.342], [4.225, 8.887, 4.835], [6.298, 5.905, 4.328], [8.595, 1.052, 6.073], [4.849, 10.599, 9.787], [6.577, 8.771, 5.903], [6.028, 3.607, 7.12], [0.801, 7.081, 5.771], [9.244, 7.495, 0.574], [4.758, 5.167, 9.07], [5.278, 8.462, 8.335], [3.69, 2.33, 0.389], [3.735, 5.295, 1.478], [2.178, 7.767, 8.038], [2.385, 10.232, 10.419], [1.977, 4.808, 7.273], [3.329, 2.631, 7.713], [10.333, 6.533, 8.128], [0.679, 1.588, 6.499], [9.713, 9.179, 6.2], [10.257, 7.468, 3.332], [6.188, 0.491, 7.6], [1.667, 4.631, 10.309], [8.296, 5.028, 9.31], [5.393, 3.46, 2.873], [7.509, 10.271, 10.399], [5.304, 7.344, 2.569], [7.779, 3.263, 4.965], [4.037, 4.101, 5.127], [4.066, 7.751, 10.56], [7.619, 1.529, 2.158], [3.409, 10.352, 7.372], [6.293, 2.713, 10.185], [7.33, 6.208, 7.033], [6.386, 5.427, 0.76]], "Zn": [[4.237, 2.361, 4.284], [5.187, 3.484, 0.962], [8.087, 9.882, 5.434], [8.545, 5.48, 0.549], [6.148, 0.456, 3.085], [7.039, 4.828, 5.744], [1.405, 6.293, 9.219], [0.601, 0.43, 10.25], [4.492, 1.266, 8.32], [9.689, 0.43, 7.603], [6.766, 1.907, 6.277], [2.153, 0.436, 6.069], [5.077, 10.194, 6.117], [1.053, 1.049, 3.158], [3.116, 10.002, 3.666], [6.978, 6.326, 2.457], [3.924, 8.386, 1.737], [0.262, 8.402, 7.573], [6.551, 4.22, 8.951], [10.395, 3.164, 1.905], [6.024, 8.331, 4.066], [9.664, 3.432, 9.17], [8.896, 0.04, 2.62], [7.401, 3.323, 3.063]], "Zr": [[4.117, 4.475, 7.163], [4.493, 5.39, 3.55], [9.707, 2.698, 5.48], [0.319, 8.484, 1.675], [2.822, 7.566, 5.674], [7.868, 1.675, 0.02], [3.389, 9.046, 9.051]]}}, "run_times": ["r²SCAN response to a field in our DFT code, 4 runs (99 to 103 atoms): 27 to 31 s each on one H100."]}